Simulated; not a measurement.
{"formula": "Ir2HfSi", "space_group": "Cmcm", "property": "orbital make-up of the electronic states", "method": {"name": "r²SCAN, with Löwdin's projections of the states", "program": "our DFT code", "known_error": "In our tests on 61 crystals, our DFT code and VASP agreed within 0.05 eV on a centre and 1 point on a share nine times in ten, but another choice of orbitals often changes a share by 10 to 60% of itself, and typically moves a centre by 0.1 eV, or by 0.3 for an early metal's d and 0.7 for a metal's p."}, "notes": ["Our DFT code projects the states on free atoms' orbitals, made orthogonal by Löwdin's method, and our own script averages over energy, so counts and shares are approximate.", "A shell's centre is the mean energy of the middle 80% of its filled states, over all its element's atoms, and its marks are the means around their 10% and 90% points. Its count includes its share of the bonds, so a formally empty shell has one too.", "Energies are from the Fermi level, and states are counted down to −12 eV, or −17 for Hf 5d and Si 3p. A shell may have gaps between its marks, so its centre is a mean and needn't be a level. Weight in a distant band can pull a mark far out, and the centre too.", "Densities of states are of both spins, and are converged to about 5%, except beside narrow peaks and in dips. Those at the Fermi level are averaged over about 0.1 eV, so beside a steep edge they take in its tail.", "The rest of the states lies in shells that aren't named, such as most elements' outer s, or in no orbital, as between the atoms. Most metals' empty p shells aren't projected on, so their neighbours' counts and shares take in part of that weight.", "These states are calculated without spin–orbit coupling, which would split Hf 5d and Ir 5d."], "values": {"filled_shells": {"Ir 5d": {"electrons_per_atom": 8.0, "centre_eV": -3.29, "lower_mark_eV": -5.9, "upper_mark_eV": -0.9}, "Hf 5d": {"electrons_per_atom": 3.1, "centre_eV": -2.98, "lower_mark_eV": -6.9, "upper_mark_eV": -0.6}, "Si 3p": {"electrons_per_atom": 2.8, "centre_eV": -4.99, "lower_mark_eV": -7.3, "upper_mark_eV": -1.4}}, "states_at_the_fermi_level_per_eV_per_atom": 0.57, "mean_states_per_eV_per_atom_in_ranges_from_the_fermi_level": {"−1.5 to 0 eV": 0.78, "−0.3 to 0 eV": 0.55, "0 to 0.3 eV": 0.51, "0 to 1.5 eV": 0.31}, "shares_at_the_fermi_level_percent": {"Ir 5d": 61, "Hf 5d": 20, "Si 3p": 9, "the rest": 10}, "states_at_the_fermi_level_per_eV_per_atom_of_its_element": {"Ir 5d": 0.7, "Hf 5d": 0.46, "Si 3p": 0.2}}, "structure": {"cell": {"a": 3.679, "b": 9.636, "c": 6.909}, "sites": [["Ir", "8f", 0, 0.1385, 0.0467], ["Hf", "4c", 0, 0.4437, 0.25], ["Si", "4c", 0, 0.7262, 0.25]], "relaxed_in": "r²SCAN", "starting_structure": "a calculated one from the Open Quantum Materials Database"}, "ground_state": {"method": "r²SCAN", "program": "our DFT code", "energy_above_hull_meV_per_atom": 23, "magnetic_order": "none"}, "notes_on_the_results": {"notes": ["Within 1.5 eV of the Fermi level the density of states, per eV and atom and averaged over about 0.1 eV, is highest (1.01) at −1.00 eV. Within 1.5 eV of the Fermi level it is lowest (0.21) at +0.95 eV."]}, "run_times": {"this_property": ["Our DFT code, r²SCAN single point with density of states (8 atoms, 500 k-points, 3,610-point k-mesh for the density of states): 28 s on 16 vCPUs (AMD EPYC)."]}}